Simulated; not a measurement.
{"formula": "NaBr7", "space_group": "P-1", "property": "Bader charges", "method": {"name": "r²SCAN+rVV10, with Bader's analysis of the density", "program": "our DFT code", "known_error": "In our tests on over 100 crystals, our DFT code's and VASP's mean charges of an element differed by 0.01 e in the median, and by about 0.3 e at most, in perchlorates, where our DFT code's match a calculation with all the electrons."}, "notes": ["Sites are numbered by element in the order of the structure's list, and are given only where an element's atoms differ by 0.05 e or more.", "A Bader charge is not an oxidation state: in a salt it's usually smaller, and in an alloy it also counts how the atoms share the space.", "Our own script averages the atoms' charges, and gives any maximum of the density on a bond between two like atoms of a non-metal or metalloid to those atoms.", "The remaining notes are on the crystal's structure and ground state.", "The gap of a halide in r²SCAN+rVV10 is typically 25 to 35% too narrow, by our tests."], "caution": "The crystal's structure or ground state is in some doubt; see the notes after the results.", "values": {"mean_charges_e": {"Na": 0.89, "Br": -0.13}, "charges_of_unlike_sites_e": {"Br1": -0.01, "Br2": -0.26, "Br3": -0.19, "Br4": -0.01, "Br5": -0.31, "Br6": -0.06, "Br7": -0.04}, "mean_basin_volumes_Å3": {"Na": 10.0, "Br": 34.7}}, "structure": {"cell": {"a": 8.923, "b": 8.171, "c": 8.467, "alpha": 98.64, "beta": 116.14, "gamma": 105.75}, "sites": [["Na", "2i", 0.2465, 0.4657, 0.2945], ["Br", "2i", 0.0333, 0.7849, 0.582], ["Br", "2i", -0.0333, 0.3058, 0.748], ["Br", "2i", 0.042, 0.8806, 0.8721], ["Br", "2i", 0.2799, 0.5654, -0.0476], ["Br", "2i", 0.4924, 0.2812, 0.3012], ["Br", "2i", 0.5745, 0.8313, 0.1517], ["Br", "2i", 0.4368, 0.2002, 0.5479]], "relaxed_in": "r²SCAN+rVV10", "starting_structure": "a calculated one from the Open Quantum Materials Database"}, "ground_state": {"method": "r²SCAN+rVV10", "program": "our DFT code", "energy_above_hull_meV_per_atom": 32, "magnetic_order": "none"}, "notes_on_the_results": {"notes": ["The remaining notes are on the crystal's structure and ground state.", "The crystal's relaxation moved far from the starting structure.", "Started from a learned potential's guess instead, DFT relaxes the crystal into another form, with space group P-1 and 31.72 Å³ per atom, which is 4 meV per atom lower."]}, "run_times": {"this_property": ["Our DFT code, r²SCAN+rVV10 single point with Bader charges (16 atoms, 96 k-points): 24 s on 16 vCPUs (Intel Xeon)."]}}